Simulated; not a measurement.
{"formula": "Sr6YAl(BO3)6", "space_group": "R-3", "property": "point defect", "of": {"defect": "B vacancy"}, "method": {"name": "HSE06 supercell at one k-point, with the atoms held where r²SCAN left them after a search in PBEsol, and corrected for its size", "program": "VASP 6.6.1, with our DFT code for the band gap and the permittivities, and pydefect 0.10.1 for the correction"}, "notes": ["Charges from +3 to −3 were calculated, in a supercell of 128 atoms whose images lie 12.2 Å apart. There, at one mean-value k-point, away from Γ, VASP relaxed 44 defect structures with PBEsol, and then, with r²SCAN, the best at each charge that the defect held. A relaxation stops, often at its first step in the second functional, once it is predicted to gain under 4 meV more in the first or 8 meV in the second, and that gain is counted. One that runs out of steps may have up to 50 meV left. The size correction (after Kumagai and Oba) uses a static permittivity of 10.1 to 10.4 by axis.", "VASP then ran HSE06 on six of the defect's structures and on the perfect cell, with the atoms held. Those are the states that were stable in r²SCAN or might become so, and the hybrid hasn't tested any other charge. The valence-band top is the perfect cell's highest level, moved by r²SCAN's step from its k-point to the true top, and the gap of 6.8 eV is HSE06's by our DFT code.", "At a charge of −1 or above, the vacancy's holes can bond the anions around it in many ways. So further starting structures brought those anions together, or moved one towards the empty site. The most promising new structures, if any, were also relaxed in r²SCAN, and count where it finds them clearly lower. A still lower one isn't ruled out.", "Only the nearest neighbours are listed, so longer bonds may be left out.", "The remaining notes are on the crystal's structure and ground state.", "The gap in r²SCAN is typically 20 to 30% too narrow, by our tests."], "caution": "Some of these results are doubtful; see the notes after them.", "values": {"host_band_gap_eV": 6.82, "stable_charges": [2, 1, 0, -1, -3], "further_charges_may_be_stable": true, "transition_levels": [{"charges": "+2/+1", "above_valence_band_eV": 0.86, "below_conduction_band_eV": 5.96}, {"charges": "+1/0", "above_valence_band_eV": 2.28, "below_conduction_band_eV": 4.54}, {"charges": "0/-1", "above_valence_band_eV": 2.43, "below_conduction_band_eV": 4.39}, {"charges": "-1/-3", "above_valence_band_eV": 3.2, "below_conduction_band_eV": 3.62}]}, "structure": {"cell": {"a": 12.164, "c": 9.089}, "sites": [["Sr", "18f", 0.042, 0.4725, 0.3045], ["Y", "3a", 0, 0, 0], ["Al", "3b", 0, 0, 0.5], ["B", "18f", 0.0573, 0.1901, 0.244], ["O", "18f", 0.0088, 0.2633, 0.195], ["O", "18f", 0.0312, 0.8701, 0.151], ["O", "18f", 0.0413, 0.1494, 0.3884]], "relaxed_in": "r²SCAN", "starting_structure": "a calculated one from the Materials Cloud three-dimensional crystals database, as copied in the data set Massive Atomic Diversity"}, "ground_state": {"method": "r²SCAN", "program": "our DFT code", "energy_above_hull_meV_per_atom": 0, "magnetic_order": "none"}, "notes_on_the_results": {"notes": ["As the Fermi level rises through the gap, the defect's charge goes from +2 to +1, then 0, then −1, then −3. (+2/+1) lies 0.86 eV above the valence-band top and 5.96 eV below the conduction-band bottom. (+1/0) lies 2.28 eV above the valence-band top and 4.54 eV below the conduction-band bottom. (0/−1) lies 2.43 eV above the valence-band top and 4.39 eV below the conduction-band bottom. (−1/−3) lies 3.20 eV above the valence-band top and 3.62 eV below the conduction-band bottom. It takes more than one electron at once, but there the charge −2 lies 0.05 eV higher, so near that a negative U isn't shown.", "Counting from the valence-band top, the study from r²SCAN's energies, in the same gap, has (+2/+1) at 0.95 eV; (+1/0) at 2.09 eV; (0/−1) at 2.40 eV; (−1/−2) at 3.07 eV; (−2/−3) at 3.26 eV.", "At a charge of −3, its 3 nearest O (at first 1.38 Å away) move by 0.2 to 0.8 Å outwards. At a charge of −1, one O atom nearby moves 1.1 Å, and then has 1 O at 1.52 Å, while one other O atom moves 0.7 Å away from the site. At a charge of 0, with one unpaired electron and 94% of the atoms' spin on two O, one O atom nearby moves 1.0 Å, and then has 1 O at 1.36 Å, while one other O atom moves 0.6 Å away from the site. At a charge of +1, one O atom nearby moves 1.1 Å, into the empty site, and then has 2 O at 1.45 Å. At a charge of +2, with one unpaired electron and 97% of the atoms' spin on three O, one O atom nearby moves 1.2 Å, into the empty site, and then has 2 O at 1.36 Å.", "At a charge of +2, HSE06 leaves a force of 1.2 eV/Å, net of any in the perfect cell, on an atom, so that state might gain up to some tenths of an eV by relaxing.", "The charge 0 is stable by only 0.08 eV, which is within this method's error, so it may not be stable at all. In the study in r²SCAN, the last hole at a charge of +2 is bound hardly more deeply, if at all, than one that traps itself in the perfect crystal, which gains 0.98 eV with its self-interaction avoided. So it may belong or pass to the host, and that charge may not be stable. HSE06 often makes so wide a gap too narrow, by a few tenths of an eV or, in the widest, by over 2 eV, so levels may lie further from one edge or both than is given, and one just inside the true gap may be missed."], "on_the_method": {"known_error": "This sort of defect wasn't checked systematically, but donors' levels deeper than 0.1 eV were 0.3 eV from measured ones on average, and anion vacancies' 0.5 eV."}}, "run_times": {"this_property": ["Our DFT code, r²SCAN single point (32 atoms, 3×3×3 k-mesh): 13 s on 4 vCPUs (AMD EPYC).", "Our DFT code, HSE06 single point with band energies (32 atoms, 3×3×3 k-mesh, bands at 1 k-point): 1.7 min on 16 vCPUs (Intel Xeon).", "Our DFT code, r²SCAN single point with band energies (32 atoms, 4×4×4 k-mesh, bands at 4 k-points): 12 s on 16 vCPUs (Intel Xeon).", "Our DFT code, r²SCAN DFPT Γ-point phonons, permittivity and Born charges with their ground state (32 atoms, 3×3×3 k-mesh, further k-points of its own for the field's response): 59 s on 16 vCPUs (AMD EPYC).", "pydefect, finite-size charge corrections, 53 runs: 1 to 3 s each on 4 vCPUs, summing to 1.9 min.", "Its runs, timed or not, include those on the perfect crystal, and the semilocal search for the defect's structures."]}}